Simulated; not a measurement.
{"material": "amorphous SiO₂/largely crystalline HfO₂ with an oxide layer of 75% Eu and 25% Ga", "family": "dipole layers between amorphous silica and largely crystalline hafnia", "design": {"dopant": "Ga", "codopant": "Eu", "share": 75}, "added_cations_1e14_per_cm2": {"Eu": 5.44, "Ga": 1.81}, "method": "Learned potentials made this structure. NEP89 quenched the two films, and PET-MAD relaxed them, and then, with every mass set to 25 u, melted the middle of the stack at 5000 K, held it at 3200 K for 4.5 ps, cooled it to 1400 K in 9 ps and then to 100 K, and relaxed it. r²SCAN in VASP at 420 eV (PAW, Γ point, dipole correction) then relaxed it for up to 12 steps, towards 0.12 eV/Å. Atoms tagged 0 stayed where the potentials put them, and those tagged 2 moved as one body. A threshold shift is the vacuum step of a blank, which is the same stack with a layer of HfO₂, less this stack's. The learned potential is poor for open 4f shells, so it melted Y in place of Eu, and only the DFT relaxation tells the two apart. There Eu is trivalent, with its 4f electrons held in the core, so their levels are left out of the gap. Our DFT code has no PAW file of Eu, Gd or Yb with 4f in the core, so VASP calculated these cells. The undoped ones are our DFT code's.", "check_against_measurements": "This method missed its check: for six elements, differences between mean shifts were 0.32 V off, where 0.25 was allowed and predicting no change gives 0.44. That supports a large change's direction, and not its size. The other quantities are unchecked. No measured shift was compared for Eu. No measured shift was compared for Ga.", "limits": "There is no silicon channel, gate metal or fixed charge, and the layer was put at the interface by hand. The potentials have no explicit long-range electrostatics. PET-MAD's energies favour large dipoles more than r²SCAN's do, so it probably exaggerates differences between layers. The slab's free faces can set its gap. The melt's height is fixed by an assumed volume for each oxide, which the added thickness mostly repeats.", "note": "This is one small glass. Its step scatters from glass to glass by 0.6 to 1.2 V, depending on the layer, so only the mean of many is a prediction. A state's shares are of its weight inside VASP's PAW spheres, and another division would give other shares.", "zero_of_the_shifts": "The blank only adds HfO₂ to HfO₂, which should shift nothing, yet its vacuum step lies 0.26 ± 0.05 V from that of the stack with no layer, for an unknown cause. So the zero of these shifts is unsure by about that much, and those from the blank were mostly more negative than the measured ones.", "threshold_shift_of_all_cells_V": {"mean": -0.338, "standard_error": 0.074, "cells": 128, "mean_from_the_stack_with_no_layer": -0.073}, "r2SCAN": {"vacuum_step_hafnia_less_silica_eV": -1.668, "slab_gap_eV": 3.895, "highest_filled_state_shares": {"Si": 0.0, "O": 0.88, "Hf": 0.02, "Ga": 0.0, "Eu": 0.1}, "lowest_empty_state_shares": {"Si": 0.0, "O": 0.29, "Hf": 0.26, "Ga": 0.31, "Eu": 0.14}, "threshold_shift_V": 0.401, "largest_force_left_eV_per_angstrom": 0.222, "dopants": {"Eu": {"effective_coordination_number": 5.63, "oxygen_bond_angstrom": 2.336, "share_of_its_oxygens_on_Si": 0.28, "share_of_its_oxygens_on_Hf": 0.68}, "Ga": {"effective_coordination_number": 4.2, "oxygen_bond_angstrom": 1.906, "share_of_its_oxygens_on_Si": 0.0, "share_of_its_oxygens_on_Hf": 0.75}}, "Si_O_Si_bridges": 43, "oxygens_on_one_Si": 10, "O_O_bonds": 0}, "structure_from_the_learned_potentials": {"cell_angstrom": [10.5, 10.5, 29.0], "elements": "Si O Si O O O O O O Si O O Si O O O Si O O O Si O O O Si O O O O O Si O Si Si Si Si Si Si O O O O O Si Si O O O Si O O Si O Si Si O O Si O Si O O O O Si O O O O O Si O O O O Hf O O O O Hf O O Hf O Hf Hf O O O O O Hf O Hf O Hf O Hf Hf Hf O Hf O Hf O Hf O Hf O O Hf O O Hf O Hf O O O O O O Hf Hf Hf Hf O O O O Hf O O O O O O O O O Hf O O Ga Eu Eu O O Eu O O O O Ga O O O Eu O O Eu Eu O", "tags": "11010110011110111000000011111010111100011100100100101001100110111001000112222112122212121111211211121212221122211211221112111221122222221111221211111111111111111111", "positions_angstrom": [[8.92, 4.067, 12.793], [0.099, 8.811, 11.895], [9.562, 9.841, 6.526], [0.602, 6.306, 11.591], [8.583, 8.67, 5.918], [9.943, 3.742, 11.563], [1.052, 1.625, 11.995], [3.155, 3.699, 8.081], [9.185, 4.072, 5.821], [4.301, 2.189, 13.482], [2.873, 9.997, 10.499], [0.318, 0.466, 14.805], [7.932, 8.304, 9.718], [2.905, 9.26, 7.813], [4.01, 7.769, 9.895], [5.914, 3.382, 10.137], [2.771, 8.772, 9.413], [1.441, 1.63, 7.516], [7.373, 2.01, 6.0], [2.531, 6.176, 7.531], [7.741, 3.559, 6.452], [5.068, 5.57, 7.81], [2.299, 7.861, 5.59], [6.284, 1.317, 8.272], [3.424, 10.157, 12.034], [1.265, 2.942, 9.788], [9.26, 7.389, 10.001], [5.015, 3.462, 12.74], [8.466, 9.821, 9.928], [8.574, 0.166, 7.542], [6.272, 9.167, 12.106], [7.752, 3.458, 8.107], [4.053, 6.459, 10.884], [6.944, 2.542, 9.188], [5.942, 4.167, 11.59], [8.025, 0.496, 10.96], [7.122, 0.737, 7.015], [2.515, 6.272, 5.913], [0.587, 4.054, 7.536], [3.829, 1.197, 12.27], [6.517, 0.16, 11.466], [3.33, 5.365, 9.939], [2.121, 0.061, 5.612], [1.067, 1.28, 5.947], [1.76, 5.625, 12.481], [4.037, 5.784, 5.436], [10.129, 0.573, 5.613], [1.353, 8.017, 9.687], [3.575, 5.255, 8.365], [0.416, 9.106, 7.037], [7.441, 4.21, 12.141], [7.108, 8.424, 6.616], [9.247, 5.357, 13.686], [5.492, 5.781, 6.25], [1.964, 9.177, 6.487], [5.415, 5.714, 11.356], [4.633, 9.074, 12.267], [1.657, 3.068, 8.253], [7.347, 8.009, 8.176], [0.898, 3.08, 11.34], [6.822, 8.128, 10.928], [6.373, 9.893, 6.457], [3.094, 6.611, 12.224], [1.969, 4.093, 12.054], [0.178, 7.661, 10.781], [0.985, 2.749, 5.238], [1.237, 5.369, 5.365], [8.047, 1.901, 10.179], [6.233, 7.219, 5.984], [6.572, 4.59, 5.924], [0.334, 4.105, 5.935], [6.882, 9.054, 13.58], [4.14, 4.364, 19.478], [2.349, 8.195, 21.941], [0.586, 3.262, 23.756], [4.098, 7.082, 22.228], [5.844, 5.675, 21.742], [0.914, 1.705, 19.998], [1.844, 4.566, 18.024], [7.602, 0.455, 23.693], [5.709, 5.634, 19.706], [4.094, 3.266, 23.755], [0.593, 0.453, 23.699], [4.092, 1.831, 22.23], [6.1, 9.131, 17.125], [0.598, 7.079, 22.235], [9.166, 5.608, 19.621], [7.59, 3.264, 23.752], [7.673, 1.545, 20.032], [1.97, 9.811, 17.625], [7.29, 4.576, 19.089], [4.64, 4.176, 16.766], [9.341, 4.414, 23.329], [7.518, 6.941, 20.025], [5.811, 0.445, 19.629], [2.337, 0.418, 21.744], [9.29, 0.071, 19.494], [7.175, 6.459, 16.204], [7.504, 8.04, 18.131], [2.34, 4.414, 23.33], [2.374, 0.287, 19.502], [5.842, 2.946, 21.934], [0.592, 8.21, 17.961], [4.091, 5.705, 23.696], [0.588, 1.828, 22.227], [4.104, 8.514, 23.756], [4.056, 8.491, 17.468], [0.553, 6.623, 19.958], [5.843, 4.415, 23.324], [7.598, 8.514, 23.754], [5.849, 8.198, 21.933], [0.268, 0.061, 12.815], [9.288, 6.71, 17.947], [9.341, 5.674, 21.749], [2.45, 5.803, 19.552], [5.745, 1.824, 18.144], [9.351, 9.667, 23.325], [9.352, 8.196, 21.941], [7.874, 1.237, 16.084], [1.006, 2.66, 16.214], [9.694, 1.422, 18.019], [0.603, 8.511, 23.762], [4.072, 6.836, 20.224], [9.554, 2.056, 15.486], [0.743, 2.83, 18.267], [7.594, 1.83, 22.223], [5.851, 9.664, 23.325], [2.489, 7.312, 18.228], [5.495, 6.876, 18.114], [5.846, 0.422, 21.742], [7.589, 5.707, 23.702], [7.598, 7.081, 22.229], [4.095, 0.455, 23.698], [2.339, 2.942, 21.944], [9.347, 0.421, 21.738], [2.334, 5.67, 21.746], [9.096, 3.822, 16.486], [4.069, 1.524, 20.168], [0.582, 9.586, 19.71], [9.218, 9.196, 17.902], [0.592, 5.703, 23.706], [2.35, 9.664, 23.33], [7.374, 9.568, 19.524], [9.34, 2.949, 21.936], [4.269, 2.934, 18.289], [2.475, 7.839, 14.579], [6.418, 10.331, 15.26], [8.959, 0.518, 12.25], [3.901, 6.672, 15.842], [7.823, 2.731, 18.028], [2.312, 9.756, 13.202], [4.216, 9.684, 19.12], [3.062, 2.673, 14.469], [2.748, 1.835, 17.956], [5.466, 5.854, 16.453], [9.848, 3.861, 19.221], [3.689, 9.408, 15.731], [0.703, 7.637, 16.026], [2.601, 4.408, 15.765], [5.141, 1.306, 14.526], [9.058, 2.779, 13.786], [9.211, 5.892, 15.711], [2.36, 0.804, 15.759], [1.707, 5.719, 14.116]]}, "structure_after_r2SCAN": {"cell_angstrom": [10.5, 10.5, 29.0], "elements": "Si O Si O O O O O O Si O O Si O O O Si O O O Si O O O Si O O O O O Si O Si Si Si Si Si Si O O O O O Si Si O O O Si O O Si O Si Si O O Si O Si O O O O Si O O O O O Si O O O O Hf O O O O Hf O O Hf O Hf Hf O O O O O Hf O Hf O Hf O Hf Hf Hf O Hf O Hf O Hf O Hf O O Hf O O Hf O Hf O O O O O O Hf Hf Hf Hf O O O O Hf O O O O O O O O O Hf O O Ga Eu Eu O O Eu O O O O Ga O O O Eu O O Eu Eu O", "tags": "11010110011110111000000011111010111100011100100100101001100110111001000112222112122212121111211211121212221122211211221112111221122222221111221211111111111111111111", "positions_angstrom": [[8.956, 4.25, 12.477], [0.199, 8.771, 11.938], [9.562, 9.841, 6.526], [0.656, 6.308, 11.415], [8.583, 8.67, 5.918], [9.98, 3.852, 11.275], [0.998, 1.697, 11.989], [3.155, 3.699, 8.081], [9.185, 4.072, 5.821], [4.368, 2.322, 13.209], [2.812, 10.089, 10.419], [0.334, 0.587, 14.653], [7.89, 8.337, 9.709], [2.905, 9.26, 7.813], [3.957, 7.841, 9.875], [5.834, 3.458, 9.991], [2.723, 8.827, 9.383], [1.441, 1.63, 7.516], [7.373, 2.01, 6.0], [2.531, 6.176, 7.531], [7.741, 3.559, 6.452], [5.068, 5.57, 7.81], [2.299, 7.861, 5.59], [6.284, 1.317, 8.272], [3.443, 10.36, 11.889], [1.37, 2.894, 9.786], [9.221, 7.448, 10.029], [5.183, 3.574, 12.604], [8.402, 9.863, 9.919], [8.574, 0.166, 7.542], [6.214, 9.187, 12.066], [7.752, 3.458, 8.107], [4.021, 6.525, 10.828], [6.911, 2.562, 9.161], [5.981, 4.299, 11.39], [7.985, 0.53, 10.966], [7.122, 0.737, 7.015], [2.515, 6.272, 5.913], [0.587, 4.054, 7.536], [3.889, 1.407, 11.94], [6.482, 0.197, 11.484], [3.292, 5.408, 9.928], [2.121, 0.061, 5.612], [1.067, 1.28, 5.947], [1.721, 5.682, 12.427], [4.037, 5.784, 5.436], [10.129, 0.573, 5.613], [1.29, 8.116, 9.628], [3.575, 5.255, 8.365], [0.416, 9.106, 7.037], [7.506, 4.387, 11.792], [7.108, 8.424, 6.616], [9.258, 5.612, 13.266], [5.492, 5.781, 6.25], [1.964, 9.177, 6.487], [5.412, 5.828, 11.242], [4.558, 9.186, 12.208], [1.657, 3.068, 8.253], [7.347, 8.009, 8.176], [0.916, 3.13, 11.285], [6.737, 8.172, 10.872], [6.373, 9.893, 6.457], [3.089, 6.653, 12.188], [1.95, 4.144, 12.052], [0.168, 7.693, 10.74], [0.985, 2.749, 5.238], [1.237, 5.369, 5.365], [7.968, 1.948, 10.216], [6.233, 7.219, 5.984], [6.572, 4.59, 5.924], [0.334, 4.105, 5.935], [6.817, 8.999, 13.525], [4.297, 4.591, 19.133], [2.541, 8.431, 21.446], [0.778, 3.497, 23.261], [4.29, 7.317, 21.733], [6.035, 5.91, 21.247], [0.979, 1.886, 19.546], [2.037, 4.765, 17.646], [7.794, 0.69, 23.198], [5.87, 5.851, 19.202], [4.286, 3.501, 23.26], [0.784, 0.688, 23.204], [4.284, 2.066, 21.735], [6.259, 9.595, 17.269], [0.79, 7.314, 21.74], [9.37, 5.827, 19.184], [7.782, 3.5, 23.257], [7.82, 1.779, 19.539], [2.268, 10.004, 17.288], [7.516, 4.861, 18.719], [5.198, 4.41, 16.588], [9.532, 4.65, 22.834], [7.709, 7.187, 19.559], [6.099, 0.476, 19.116], [2.528, 0.654, 21.25], [9.524, 0.38, 19.058], [7.51, 6.946, 15.947], [7.805, 8.293, 17.788], [2.532, 4.649, 22.835], [2.535, 0.541, 19.094], [6.034, 3.182, 21.44], [0.766, 8.458, 17.575], [4.282, 5.941, 23.201], [0.78, 2.064, 21.732], [4.296, 8.749, 23.261], [4.231, 8.722, 17.38], [0.776, 6.882, 19.544], [6.035, 4.651, 22.829], [7.789, 8.75, 23.259], [6.04, 8.434, 21.438], [0.274, 0.083, 12.744], [9.593, 7.007, 17.588], [9.533, 5.91, 21.254], [2.619, 6.018, 19.119], [5.844, 1.838, 17.646], [9.543, 9.902, 22.83], [9.543, 8.432, 21.446], [7.954, 1.501, 15.671], [1.158, 2.824, 15.824], [9.815, 1.71, 17.526], [0.794, 8.747, 23.267], [4.254, 7.098, 19.714], [9.698, 2.268, 15.176], [0.872, 3.063, 17.817], [7.785, 2.066, 21.728], [6.043, 9.899, 22.83], [2.658, 7.454, 17.712], [5.666, 7.148, 17.659], [6.037, 0.657, 21.247], [7.781, 5.942, 23.206], [7.79, 7.317, 21.734], [4.286, 0.69, 23.203], [2.531, 3.178, 21.449], [9.538, 0.657, 21.243], [2.526, 5.906, 21.251], [9.338, 4.093, 16.132], [4.294, 1.81, 19.694], [0.775, 9.813, 19.263], [9.426, 9.49, 17.45], [0.784, 5.939, 23.211], [2.541, 9.899, 22.835], [7.772, 9.779, 19.285], [9.532, 3.184, 21.441], [4.466, 3.005, 18.142], [2.794, 7.98, 14.278], [6.443, 10.478, 15.128], [8.948, 0.503, 12.237], [4.242, 6.569, 15.195], [7.823, 3.0, 17.529], [2.398, 10.085, 13.151], [4.296, 9.891, 19.001], [3.185, 2.889, 14.171], [2.872, 2.084, 17.588], [5.836, 6.117, 16.024], [10.094, 4.116, 18.869], [4.092, 9.442, 15.544], [0.902, 7.969, 15.647], [2.995, 4.608, 15.531], [5.015, 1.293, 14.262], [9.119, 3.01, 13.504], [9.616, 6.187, 15.281], [2.55, 0.947, 15.364], [1.611, 5.864, 14.048]]}, "run_times": ["melt and quench of 2 cells with the learned potential PET-MAD, 64 runs (164 atoms): 2,820 to 4,438 s each on 4 vCPUs (AMD EPYC, Intel Xeon).", "r²SCAN relaxation in VASP, 128 runs (164 atoms): 998 to 4,667 s each on 16 vCPUs (AMD EPYC, Intel Xeon).", "HSE06 single point in VASP, 4 runs (164 atoms): 1,735 to 1,908 s each on 16 vCPUs (AMD EPYC, Intel Xeon)."]}